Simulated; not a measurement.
{"step": "Al(CH3)2ClI* + ZrI3* → Zr(CH3)I3* + Al(CH3)ClI*", "face": "D0₂₃-ZrAl₃(110)", "about": "Part of a network of reactions for the thermal atomic layer deposition of ZrAl3 on itself. The slab was cut from the crystal at rev-vdW-DF2's lattice (a = 4.007, c = 17.296 Å), and is 8.6 Å thick, with its lowest 57% of atoms held and Al outermost. In rev-vdW-DF2 it had the lowest surface energy of 26 endings of 5 low-index faces that aren't polar, each in its smallest cell, at chemical potentials midway between those of the film's equilibria with its two neighbouring solids. In rev-vdW-DF2's tests of this slab with Cl, CO and an adatom, a finer k-mesh than the energies' moved an energy of adsorption by up to 0.03 eV (1.9%), a wider cell (where the site was the same) by 0.01 eV (0.7%), and more held layers by 0.05 eV (3.6%), where the percentages are of those energies' mean size. The film is taken to be this form of the crystal, though it may grow in another, or be amorphous.", "method": "Plane-wave PAW DFT in our DFT code. rev-vdW-DF2 made the structures and vibrations, from starts that learned potentials proposed, and r²SCAN+rVV10, optB88-vdW and RPBE are single points on those structures. optB88-vdW is close kin to rev-vdW-DF2, so their agreement shows little, and RPBE has no dispersion, so it binds large fragments too weakly. A star marks what is adsorbed. Each fragment is alone in its cell on a clean face, where a film that grows is crowded and rough. Energies are electronic, with no zero-point energy unless they say so. The slab is Al66Zr18, with its lowest 48 atoms held, in a cell of 1.47 nm² by 27.5 Å, with a dipole correction. Its k-mesh is 2×2 shifted for structures and 3×3 shifted for energies, which are extrapolated from a Gaussian smearing of 0.2 eV. Each energy had a search for lower electronic states. rev-vdW-DF2's also tested for a magnet, and the other methods have spin only where it found one. Wavenumbers are with the slab held still, so by the reduced mass the stretch of a bond to one of its atoms is too low, by up to about half where that atom is much the lighter. Reactants and products are each at their lowest found, and apart, from runs that aren't among those timed here. Atoms count as bonded within 1.22 times the sum of their covalent radii plus 0.1 Å, and hollows of different stacking aren't told apart.", "search": "The learned potential PET-MAD began 18 scans and 40 guesses with the bonds half made, and refined the lowest, which it also tried at 24 other places. Another learned potential climbed from 32 copies of the lowest tops. DFT tried 5 of the lowest paths, and a lower one may exist. Moves between sites and conformers are taken to be faster than the step. One calculator jumped between all these structures, which is the likely cause of any warning on its trajectory's energy.", "known_errors": ["Against 15 barriers of small molecules on Ru, Rh, Ir and NiAl, derived from measurements (three are those of functionals that match molecular beams, one of them RPBE), the mean absolute error was 0.41 eV (46% of the mean size) in rev-vdW-DF2, 0.50 (55%) in r²SCAN+rVV10, 0.35 (39%) in optB88-vdW and 0.16 (18%) in RPBE. On average rev-vdW-DF2 put the 7 from the gas 0.56 eV (77%) too low, the 5 splittings on the surface 0.29 eV (31%) too low and the 3 recombinations 0.28 eV (22%) too high. In rev-vdW-DF2, 29 differences between them of over 0.2 eV (0.87 on average) were 58% off, and 86% had the right sign. So rev-vdW-DF2 missed our pass mark (0.2 eV and 25%, with differences under 50% off and 85% right in sign). RPBE met it. Trends between faces are barely tested. No measured case had a halogen, a precursor or a large ligand, or was on Mo or a silicide.", "In all 26 whole reactions that were checked against tabulated enthalpies (of metal halides, carbonyls and RuO₄), all four methods put the way from the gaseous precursor to the film too far uphill, by a mean 1.6 to 1.9 eV a molecule (47% to 57% of the mean size). Their spread doesn't show this error, and how it's shared among the steps is unknown.", "A random 162 steps were searched again on PET-MAD alone, about three times as hard and from another seed. In rev-vdW-DF2 its top was over 0.1 eV lower (about 14% of a typical barrier) in 24, and that much higher in 11. Only 10 of the lower ones were converged saddles that lead to the products, and those were at most 0.5 eV lower.", "As a test of the program alone, VASP made r²SCAN+rVV10 single points on the same structures for 1099 steps of smaller fragments without spin. Its barriers differed from our DFT code's by a mean 0.004 eV (0.6% of their mean size), and by at most 0.03."], "outcome": "The top is a saddle that was converged on DFT's forces, with a negative curvature along its mode. DFT relaxations from its two sides gave the structures before and after it. Those could stop at 0.05 eV/Å, so either may be a shelf and no true minimum.", "top_above_the_reactants_eV": {"rev-vdW-DF2": 0.94, "r²SCAN+rVV10": 0.97, "optB88-vdW": 0.94, "RPBE": 1.32, "range": "0.38 eV, 36% of their mean size (0.03 eV without RPBE)"}, "reaction_energy_eV": {"rev-vdW-DF2": -0.75, "r²SCAN+rVV10": -0.84, "optB88-vdW": -0.6, "RPBE": -0.3, "range": "0.54 eV, 87% of their mean size (0.24 eV without RPBE)", "signs": "agree"}, "rates": {"about": "By transition-state theory, at kT/h over the highest in free energy of the top and the two sides, with no tunnelling, diffusion or count of equivalent paths. Where two fragments meet, a constant is per site, and is to be multiplied by both coverages. The adsorbate's atoms vibrate harmonically on a rigid slab, with imaginary modes and those under 50 cm⁻¹ raised to that, which understates the entropy of what is loosely bound.", "°C": [200, 300, 400], "forward": {"rev-vdW-DF2_zero_point_change_to_the_top_eV": -0.01, "rev-vdW-DF2_prefactor_over_the_top_at_300_°C_per_s": "7.9e+11", "log10_rate_constant_per_s": {"rev-vdW-DF2": [2.0, 3.8, 5.0], "r²SCAN+rVV10": [1.7, 3.5, 4.7], "optB88-vdW": [2.1, 3.8, 5.0], "RPBE": [-2.0, 0.5, 2.1], "range": [4.1, 3.3, 2.9], "range_without_RPBE": [0.4, 0.3, 0.3]}}, "backward": {"rev-vdW-DF2_zero_point_change_to_the_top_eV": 0.0, "rev-vdW-DF2_prefactor_over_the_top_at_300_°C_per_s": "1.9e+13", "log10_rate_constant_per_s": {"rev-vdW-DF2": [-4.7, -1.6, 0.6], "r²SCAN+rVV10": [-6.0, -2.6, -0.3], "optB88-vdW": [-3.1, -0.3, 1.8], "RPBE": [-4.0, -1.0, 1.2], "range": [2.9, 2.3, 2.1], "range_without_RPBE": [2.9, 2.3, 2.1]}}}, "in_rev-vdW-DF2": {"apart": {"Al(CH3)2ClI*": "Cl to 1 Al; I to 1 Al", "ZrI3*": "Zr to 5 Al; I to 1 Al (×3)", "Al(CH3)ClI*": "Al to 4 Al and 1 Zr; Cl to 1 Al; I to 1 Al", "Zr(CH3)I3*": "Zr to 4 Al and 1 Zr; C to 1 Al; I to 1 Al (×3)"}, "along_the_path": {"before": {"eV_against_the_top_on_the_structures_mesh": -0.96, "parting_Al1–C2_Å": 1.95, "forming_C2–Zr12_Å": 4.58, "bonded": "Cl to 1 Al; I to 1 Al (×3); Zr to 5 Al"}, "top": {"eV_against_the_top_on_the_structures_mesh": 0.0, "parting_Al1–C2_Å": 3.27, "forming_C2–Zr12_Å": 2.62, "bonded": "C to 1 Al; I to 1 Al (×4); Zr to 5 Al"}, "after": {"eV_against_the_top_on_the_structures_mesh": -0.56, "parting_Al1–C2_Å": 4.28, "forming_C2–Zr12_Å": 2.44, "bonded": "C to 1 Al; I to 1 Al (×4); Zr to 5 Al"}}, "at_the_top": {"bonds_to_the_slab_Å": {"C2–Al(s)": [2.15], "I11–Al(s)": [3.16], "Zr12–Al(s)": [2.85, 2.96, 2.96, 3.01, 3.17], "I13–Al(s)": [2.77], "I14–Al(s)": [2.88], "I15–Al(s)": [3.16]}, "own_bonds_Å": {"Al1–C6": 1.94, "Al1–Cl10": 2.13, "Al1–I11": 2.53, "C2–Zr12": 2.62, "Zr12–I13": 2.98, "Zr12–I14": 2.96, "Zr12–I15": 2.87}, "bader_charge_e": -1.22, "bader_charges_e": {"Al1": 2.18, "C2": -0.69, "C6": -0.74, "Cl10": -0.83, "I11": -0.71, "Zr12": 1.36, "I13": -0.64, "I14": -0.62, "I15": -0.56}, "work_function_eV": {"clean": 4.21, "with_it": 4.07}, "largest_move_of_a_slab_atom_Å": 0.27, "wavenumbers_cm-1": "30i 20 24 27 29 35 38 41 43 54 64 71 73 85 95 99 105 109 130 143 148 172 176 221 263 267 364 448 574 654 668 691 703 1154 1180 1318 1371 1392 1399 2810 2899 2942 2981 3017 3040", "structure_Å": "Al1 0.00 0.00 3.76; C2 -1.13 2.53 2.03; H3 -0.25 3.17 2.20; H4 -0.82 1.46 2.00; H5 -1.75 2.66 2.94; C6 -0.74 0.92 5.30; H7 -0.29 0.50 6.22; H8 -1.83 0.77 5.36; H9 -0.52 1.99 5.26; Cl10 1.91 0.50 2.95; I11 -0.64 -2.37 3.12; Zr12 -3.61 3.18 1.48; I13 -6.21 3.53 2.89; I14 -3.82 0.42 2.54; I15 -2.76 5.57 2.81; Al(s) -1.17 2.64 -0.12; Al(s) -0.08 -2.36 0.01; Al(s) -3.69 3.15 -1.37; Al(s) -6.25 3.66 0.12; Al(s) -4.25 5.69 0.03; Al(s) -3.15 0.57 -0.26"}}, "run_times": ["a search for a fragment's poses with the learned potential PET-MAD (95 atoms): 626 s on 16 vCPUs (Intel Xeon).", "a search for a step's saddles with the learned potential PET-MAD (99 atoms): 3,421 s on 16 vCPUs (AMD EPYC).", "rev-vdW-DF2 search for a saddle and its ends in our DFT code, with the learned potential PET-MAD choosing the steps, 2 runs (99 atoms): 567 to 3,055 s each on 16 vCPUs (Intel Xeon).", "rev-vdW-DF2 relaxation of a slab in our DFT code (84 atoms): 34 s on 16 vCPUs (Intel Xeon).", "rev-vdW-DF2 single point on a slab in our DFT code, with a search for lower electronic states, 3 runs (84 to 99 atoms): 20 to 343 s each on 16 vCPUs (AMD EPYC).", "r²SCAN+rVV10 single point on a slab in our DFT code, with a search for lower electronic states, 2 runs (84 to 99 atoms): 112 to 163 s each on 16 vCPUs (AMD EPYC).", "optB88-vdW single point on a slab in our DFT code, with a search for lower electronic states, 2 runs (84 to 99 atoms): 54 to 71 s each on 16 vCPUs (AMD EPYC).", "RPBE single point on a slab in our DFT code, with a search for lower electronic states, 2 runs (84 to 99 atoms): 30 to 48 s each on 16 vCPUs (AMD EPYC).", "searches for saddles and their ends with a learned potential, and not DFT (99 atoms): 23 s on one shared H100.", "rev-vdW-DF2 force constants of an adsorbate by finite differences in our DFT code, 3 runs (99 atoms): 375 to 1,027 s each on 16 vCPUs (AMD EPYC, Intel Xeon)."]}